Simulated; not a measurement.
{"formula": "Sr2Ni2Zn15", "space_group": "R-3m", "property": "plasma frequency and Fermi velocity", "method": {"name": "r²SCAN", "program": "The DFT code and BoltzTraP2 26.3.1", "known_error": "In our tests on 28 metals, its plasma frequencies missed the measured ones by 13% in the median and were mostly too high, most of all in the magnets Fe and FeSn, at 1.7 and 2.6 times the measured."}, "notes": ["BoltzTraP2 interpolated the bands from 3984 irreducible k-points. The sums over the Fermi surface are at 300 K, without spin–orbit coupling. The plasma frequency is Drude's, unscreened. All electrons are taken to have one mean free path λ, which isn't calculated. Correlations that make electrons heavier are left out."], "structure": {"cell": {"a": 8.984, "c": 13.02}, "sites": [["Sr", "6c", 0, 0, 0.3395], ["Ni", "6c", 0, 0, 0.0972], ["Zn", "9d", 0.5, 0, 0.5], ["Zn", "18f", 0.2786, 0, 0], ["Zn", "18h", 0.1632, 0.8368, 0.1783]], "relaxed_in": "r²SCAN", "starting_structure": "a calculated one from the Alexandria database"}, "values": {"plasma_frequency_eV": 3.87, "rms_fermi_velocity_1e5_m_per_s": 5.52, "resistivity_times_mean_free_path_1e-16_ohm_m2": 19.4, "lowest_plasma_frequency_eV": 3.47, "highest_plasma_frequency_eV": 4.57, "resistivity_times_mean_free_path_along_best_axis_1e-16_ohm_m2": 14.7, "resistivity_times_mean_free_path_along_worst_axis_1e-16_ohm_m2": 23.0}, "ground_state": {"method": "r²SCAN", "program": "dft", "energy_above_hull_meV_per_atom": 71, "magnetic_order": "none"}, "notes_on_the_results": {"notes": ["The plasma frequency is 3.47 eV in the ab plane and 4.57 along c, with a root mean square of 3.87. On their own k-mesh, these sums have 0.30 states per eV and atom at the Fermi level.", "The resistivity times λ is 23.0 × 10⁻¹⁶ Ω m² in the ab plane and 14.7 along c, with a harmonic mean of 19.4."]}, "run_times": {"this_property": ["r²SCAN single point with band energies, 13 runs (19 atoms, 175 k-points): from 19 s (bands at 44 k-points) to 3.5 min (bands at 1,572 k-points) on 16 vCPUs (Intel Xeon), summing to 22 min.", "BoltzTraP2, band interpolation and Boltzmann transport, 5 runs (19 atoms, 9 bands): from 2 s (44 irreducible k-points) to 15 s (1,572 irreducible k-points) on 4 vCPUs (AMD EPYC), summing to 29 s.", "BoltzTraP2, band interpolation and Boltzmann transport (19 atoms, 9 bands, 3,984 irreducible k-points): 73 s on 32 vCPUs (AMD EPYC).", "Together these used 6.5 vCPU-hours."]}}